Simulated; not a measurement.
{"molecule": "La(SiH3)3", "what": "The cross section and rate for the ionisation of tris(silyl)lanthanum by electrons, with its polarisability, in the gas", "formula": "H9LaSi3", "ligands": {"SiH3": "silyl"}, "about": "Each species is calculated as one molecule in vacuum, in its lowest form found. Molecules are chosen to fill series, and some have never been made.", "note": "La(SiH3)3 has 1 further La–H contact at a bonding distance (2.47 Å).", "series": ["The ions of M(SiH3)3, in the gas", "The ions of LaX3, in the gas", "The ions of LaCp₃₋ₙ(SiH3)ₙ, in the gas", "The ions of La(SiH3)₃₋ₙClₙ, in the gas"], "method": {"structure": "The lowest form found of the neutral, a singlet, from starts that the learned potential OrbMol-v2 proposed. It was relaxed in ωB97X-D3(BJ), in PySCF.", "cross_section": "The binary-encounter-Bethe (BEB) model of Kim and Rudd (Phys. Rev. A 50, 3954), a formula with no fitted constant, on the binding and kinetic energies of Hartree–Fock orbitals from PySCF 2.15.1. Those are in def2-TZVP. The level with the largest share (97%) of the orbital that ωB97X-D3(BJ)'s ion lacks is moved to ωB97M-V's vertical ionisation energy, as is any that lies above that, and the others keep Hartree–Fock's energies, which are often too deep. The rates depend strongly on those levels, so they're rougher than the peak. It's the total over all the ions that a collision gives, but leaves out excitation followed by autoionisation. Orbitals of like energies are listed together. Atoms beyond Ne have that basis uncontracted, and SBKJC core potentials, after Huo and Kim (Chem. Phys. Lett. 319, 576). Ionisation from those cores is left out.", "on_G₀W₀'s_levels": "The same sum, on ωB97X-D3(BJ)'s orbitals in that basis, with their binding energies from PySCF's G₀W₀ (density-fitted, by analytic continuation), and with no level moved. Each estimates a band of the photoelectron spectrum, without spin–orbit coupling, though beyond about 20 eV a real band often breaks up into satellites. Levels that DFT puts deeper than 40 eV only keep DFT's energies, and are marked so. A level's make-up is Löwdin's, in the free atoms' orbitals.", "dipole_and_polarisability": "ωB97M-V without its VV10 term, in PySCF, with all electrons in x2c-TZVPPall and diffuse functions. The polarisability is the electronic part alone, from the dipole in small static fields."}, "checks_against_measurements": ["On 1 measured peak cross section of a transition metal's compound, BEB on Hartree–Fock's levels is off by 0.30 Å² (2.0%), but that is too few to judge. BEB on G₀W₀'s levels is off by 9.7%.", "The rates, and the cross sections away from the peak, aren't checked.", "On 23 measured first photoelectron bands of transition metals' compounds (mostly closed shells), G₀W₀ is off by a mean of 0.25 eV (2.6%) and at most 0.7 eV, which passes the limit of 5% that was set beforehand. Their deeper levels aren't checked.", "On 16 measured polarisabilities (of hydrides, halides, three metallocenes and OsO4), ωB97M-V is off by a mean of 0.31 Å³ (3.6%), which passes the limit of 6% that was set beforehand, as do its trends. It had no case like this one, so this counts as unchecked."], "vertical_ionisation_energy_eV": {"ωB97M-V": 8.19, "PBE0-D3(BJ)": 7.87, "r²SCAN-D4": 7.72, "B2GP-PLYP-D3(BJ)": 7.98, "CCSD(T)": 8.16}, "Hartree–Fock_orbitals_[binding_eV,kinetic_eV,electrons]": [[8.6, 14.9, 2, "moved to the ionisation energy"], [8.8, 13.8, 2], [9.1, 12.3, 2], [12.4, 14.0, 8], [13.0, 14.2, 2], [13.4, 14.8, 2], [18.6, 8.8, 4], [19.3, 9.4, 2], [29.0, 23.7, 6], [49.7, 17.1, 2]], "BEB_cross_section_Å²": {"10 eV": 1.17, "12 eV": 2.85, "15 eV": 6.38, "20 eV": 11.4, "30 eV": 17.2, "50 eV": 20.3, "70 eV": 20.0, "100 eV": 18.3, "200 eV": 13.3, "500 eV": 7.32, "1000 eV": 4.32}, "its_peak": {"eV": 56, "Å²": 20.4}, "BEB_rate_coefficient_for_Maxwellian_electrons_m³_per_s": {"kT = 2 eV": {"value": 1.5e-15, "with_the_methods'_highest_and_lowest_ionisation_energies": [1.5e-15, 1.7e-15]}, "kT = 3 eV": {"value": 9e-15, "with_the_methods'_highest_and_lowest_ionisation_energies": [9e-15, 9.8e-15]}, "kT = 5 eV": {"value": 4.5e-14, "with_the_methods'_highest_and_lowest_ionisation_energies": [4.5e-14, 4.8e-14]}, "kT = 10 eV": {"value": 1.9e-13, "with_the_methods'_highest_and_lowest_ionisation_energies": [1.9e-13, 1.9e-13]}}, "on_G₀W₀'s_levels": {"G₀W₀_levels_[binding_eV,kinetic_eV,electrons,make-up]": [[8.3, 15.1, 2, "55% Si 3p, 25% La 5d"], [8.5, 14.1, 2, "55% Si 3p, 21% La 5d"], [8.9, 12.5, 2, "58% Si 3p"], [11.8, 14.0, 8, "57% H 1s, 39% Si 3p"], [12.3, 14.2, 2, "57% H 1s, 39% Si 3p"], [12.7, 14.8, 2, "57% H 1s, 31% Si 3p"], [16.8, 8.8, 4, "50% Si 3s, 43% H 1s"], [17.4, 9.3, 2, "47% Si 3s, 42% H 1s"], [26.4, 23.8, 6, "97% La 5p"], [45.0, 17.3, 2, "96% La 5s", "DFT's"]], "BEB_cross_section_Å²": {"10 eV": 1.32, "12 eV": 3.17, "15 eV": 7.32, "20 eV": 12.9, "30 eV": 19.1, "50 eV": 22.3, "70 eV": 21.8, "100 eV": 19.8, "200 eV": 14.3, "500 eV": 7.81, "1000 eV": 4.6}, "its_peak": {"eV": 54, "Å²": 22.3}, "BEB_rate_coefficient_for_Maxwellian_electrons_m³_per_s": {"kT = 2 eV": 1.7e-15, "kT = 3 eV": 1e-14, "kT = 5 eV": 5.1e-14, "kT = 10 eV": 2.1e-13}, "agreement": "Its first level, at 8.26 eV, is 1% above ωB97M-V's vertical ionisation energy. Its peak is 9% above that on Hartree–Fock's levels, and its rate at kT = 3 eV is 14% above theirs."}, "in_ωB97M-V": {"dipole_moment_D": 2.42, "mean_polarisability_Å³": 25.7}, "atoms_in_ωB97X-D3(BJ)_Å": "La 0.000 0.000 0.000; Si 0.932 -1.225 -2.560; H 2.046 -2.224 -2.468; H 1.460 -0.165 -3.491; H -0.139 -1.908 -3.359; Si -2.747 0.719 0.247; H -3.406 1.268 1.474; H -3.687 1.029 -0.875; H -1.647 1.835 0.003; Si 1.535 -0.681 2.471; H 2.259 0.532 2.992; H 0.696 -1.129 3.632; H 2.606 -1.722 2.339", "run_times": ["ωB97X-D3(BJ) relaxations of a neutral species, with its vibrations, and its single points in four functionals and with spin–orbit coupling, and its ions at that structure, its Hartree–Fock orbitals and its dipole in small fields, in PySCF (13 atoms): 774 s on 8 vCPUs (AMD EPYC).", "ωB97X-D3(BJ) single points of a neutral and its cation, with the neutral's Hartree–Fock orbitals and G0W0 levels, in PySCF (13 atoms): 85 s on 4 vCPUs (AMD EPYC)."]}